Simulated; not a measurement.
{"formula": "V5W3O20", "space_group": "P1", "property": "relaxed structure and formation energy", "method": {"name": "r²SCAN+U (U = 1 eV on V and 3 eV on W)", "program": "dft", "known_error": "On oxides and halides with a U in our tests, it missed measured formation enthalpies by 0.03 eV per atom and volumes by 1% on average. Its competing phases and elements may have used any of our builds. Put on one zero, their energies agreed within 0.13 meV per atom in nine of ten, but about one magnetic run in fifty ended in another state."}, "notes": ["A learned potential took the relaxation's first steps, and DFT finished it. No distortion of lower symmetry was looked for, except any that an order of spins or orbitals brings, so the crystal may be unstable against one.", "The values with spin–orbit coupling rest on a further run, with no atom moved and the spins started along c. All the others leave it out.", "The hull is built from a list of measured and predicted phases of these elements, in the same method. Most of those were relaxed by a learned potential and then loosely by DFT, which in a few left the potential's cell as it was.", "The energies of the metals with a U, and of O₂, F₂ and Cl₂, each have a shift that is fitted to measured formation enthalpies.", "A label such as V1 counts that element's sites, in the structure's order.", "The formation energy is relative to V's fitted energy, W's fitted energy and O₂'s fitted energy.", "The formation energy isn't corrected for spin–orbit coupling.", "In our tests on six oxides and oxyhalides of Ti or V with one d electron, the gap in r²SCAN with a U was 0.1 to 0.7 eV too narrow in three, but about 0.8 too wide in the three whose measured gaps are only 0.1 to 0.2 eV.", "r²SCAN+U can choose the wrong magnetic order, or give one to a crystal that really has none.", "A U can give moments to a compound with one d electron that really has none, as it does the metal SrVO₃, and VO₂, whose ions really pair."], "caution": "Some of these results are doubtful; see the notes after them.", "values": {"formation_energy_eV_per_atom": -2.285, "energy_above_hull_meV_per_atom": 26, "band_gap_eV": 0.65, "gap_is_direct": false, "least_direct_gap_eV": 0.75, "density_g_per_cm3": 5.27, "volume_Å3_per_atom": 12.68, "magnetic_order": "ferromagnetic", "kind_of_order_is_decided_in_this_method": false, "net_moment_μB_per_formula_unit": 3.0, "band_gap_with_spin_orbit_eV": 0.65, "dimensions_of_bonding": 3, "is_polar": true, "nearest_neighbours_Å": {"V–O": 1.59, "W–O": 1.75}, "neighbours": {"V1": "6 O (2 at 1.61 to 1.68, 2 at 1.90 to 1.93 and 2 at 2.35 to 2.36 Å, the nearest two 105° apart) [VO₆ octahedron, uneven bonds, angles 71 to 106°]", "V2, V3 and V5": "6 O (1 at 1.60, 4 at 1.91 to 2.05 and 1 at 2.34 Å) [VO₆ octahedron, uneven bonds, angles 75 to 104°]", "V4": "6 O (1 at 1.59, 4 at 1.82 to 1.95 and 1 at 2.36 Å) [VO₆ octahedron, uneven bonds, angles 76 to 105°]", "W1": "6 O at 1.75 to 2.20 Å [WO₆ octahedron, uneven bonds, angles 78 to 100°]", "W2 and W3": "6 O (4 at 1.75 to 1.91 and 2 at 2.15 to 2.19 Å) [WO₆ octahedron, uneven bonds, angles 72 to 104°]", "O1, O2 and O8": "2 W (1 at 1.75 and 1 at 2.19 to 2.20 Å) (174 to 178° apart)", "O3, O4, O5, O6 and O7": "2 V (1 at 1.59 to 1.61 and 1 at 2.34 to 2.36 Å) (171 to 179° apart)", "O9": "2 V at 1.82 and 2.36 Å and 1 W at 1.92 Å", "O10": "3 V (1 at 1.86, 1 at 1.93 and 1 at 2.00 Å)", "O11, O15 and O20": "1 W at 1.88 to 1.93 Å and 2 V at 1.95 to 2.05 Å", "O12, O14 and O18": "1 W at 1.75 to 1.79 Å and 1 V at 1.92 to 1.95 Å (W–O–V 173 to 176°)", "O13": "2 V at 1.90 and 1.99 Å and 1 W at 2.04 Å", "O16 and O17": "2 W (1 at 1.90 to 1.91 and 1 at 2.15 to 2.19 Å) and 1 V at 1.98 Å", "O19": "2 V at 1.68 and 1.91 Å (179° apart)"}, "shortest_distances_of_other_pairs_Å": {"V–V": 3.01, "V–W": 3.09, "W–W": 3.28}, "lowest_mixture_of_other_formulas": [{"formula": "V6O13", "space_group": "C2/m", "share_of_atoms": 0.452, "formation_energy_eV_per_atom": -2.405, "structure_is_from": "the Materials Project"}, {"formula": "WO3", "space_group": "Pbcn", "share_of_atoms": 0.429, "formation_energy_eV_per_atom": -2.2, "structure_is_from": "the Materials Project"}, {"formula": "V3O7", "space_group": "C2/c", "share_of_atoms": 0.119, "formation_energy_eV_per_atom": -2.347, "structure_is_from": "the Materials Project"}], "energy_above_that_mixture_meV_per_atom": 26}, "measured": ["Measured on W3V5O20 (monoclinic, R-Nb2O5 type, C2/m): density 5.18 g/cm³ (directly measured density).", "Measured on W3V5O20 (monoclinic, R-Nb2O5 type, C2/m): density 5.21 g/cm³ (X-ray density)."], "structure": {"cell": {"a": 3.942, "b": 7.429, "c": 12.673, "alpha": 73.14, "beta": 89.31, "gamma": 89.91}, "sites": [["V", "1a", 0, 0, 0], ["V", "1a", 0.0118, 0.5112, 0.9829], ["V", "1a", 0.0206, 0.0081, 0.4862], ["V", "1a", 0.8245, 0.3417, 0.8028], ["V", "1a", 0.8318, 0.8564, 0.2914], ["W", "1a", 0.8414, 0.8564, 0.7863], ["W", "1a", 0.8494, 0.3599, 0.2839], ["W", "1a", 0.9937, 0.5047, 0.5007], ["O", "1a", 0.3986, 0.8546, 0.7892], ["O", "1a", 0.4048, 0.3576, 0.2916], ["O", "1a", 0.4067, 0.0088, 0.9874], ["O", "1a", 0.4238, 0.3529, 0.7936], ["O", "1a", 0.4251, 0.857, 0.29], ["O", "1a", 0.4179, 0.507, 0.9887], ["O", "1a", 0.4264, 0.0067, 0.4909], ["O", "1a", 0.438, 0.5054, 0.4963], ["O", "1a", 0.9097, 0.0988, 0.8083], ["O", "1a", 0.9094, 0.2671, 0.9533], ["O", "1a", 0.915, 0.5886, 0.8207], ["O", "1a", 0.9122, 0.4328, 0.1404], ["O", "1a", 0.9168, 0.7842, 0.9524], ["O", "1a", 0.9157, 0.9225, 0.6413], ["O", "1a", 0.9227, 0.7666, 0.4573], ["O", "1a", 0.9228, 0.2787, 0.4628], ["O", "1a", 0.9239, 0.5837, 0.3253], ["O", "1a", 0.9273, 0.4377, 0.6468], ["O", "1a", 0.9268, 0.9329, 0.1365], ["O", "1a", 0.926, 0.0974, 0.3239]], "relaxed_in": "r²SCAN+U (U = 1 eV on V and 3 eV on W)", "before_relaxation": {"source": "a calculated one from the Alexandria database", "space_group": "P1", "cell": {"a": 3.884, "b": 7.626, "c": 13.033, "alpha": 73.18, "beta": 89.51, "gamma": 89.92}, "sites": [["V", "1a", 0, 0, 0], ["V", "1a", 0.0057, 0.5107, 0.9834], ["V", "1a", 0.0139, 0.0071, 0.4865], ["V", "1a", 0.8501, 0.3416, 0.8015], ["V", "1a", 0.862, 0.8555, 0.2914], ["W", "1a", 0.8888, 0.8557, 0.787], ["W", "1a", 0.8973, 0.3578, 0.2848], ["W", "1a", 0.9706, 0.505, 0.4995], ["O", "1a", 0.4153, 0.8539, 0.7916], ["O", "1a", 0.4222, 0.3564, 0.2928], ["O", "1a", 0.4255, 0.0112, 0.985], ["O", "1a", 0.4307, 0.3555, 0.7914], ["O", "1a", 0.4329, 0.8568, 0.2884], ["O", "1a", 0.4344, 0.5061, 0.9895], ["O", "1a", 0.4424, 0.0062, 0.491], ["O", "1a", 0.446, 0.5052, 0.495], ["O", "1a", 0.9233, 0.1009, 0.8061], ["O", "1a", 0.9227, 0.2675, 0.951], ["O", "1a", 0.928, 0.5877, 0.8217], ["O", "1a", 0.9287, 0.4309, 0.1412], ["O", "1a", 0.9293, 0.7852, 0.9526], ["O", "1a", 0.9291, 0.9195, 0.6422], ["O", "1a", 0.9331, 0.7673, 0.4563], ["O", "1a", 0.9349, 0.278, 0.4612], ["O", "1a", 0.9359, 0.5837, 0.3259], ["O", "1a", 0.9373, 0.4385, 0.6457], ["O", "1a", 0.9384, 0.9341, 0.1349], ["O", "1a", 0.939, 0.0952, 0.3237]]}}, "notes_on_the_results": {"notes": ["Through its 6 O, each V shares edges with 1 to 2 V and 0 to 1 W, and corners with 2 to 5 V (V–O–V 144 to 179°) and 0 to 3 W. Through its 6 O, W1 shares edges with 2 V, and corners with 3 V and 2 W (W–O–W 178°). Through their 6 O, W2 and W3 each share edges with 1 V and 1 W, and corners with 3 V and 2 W (W–O–W 174 to 177°).", "No other structure of this formula was found to lie lower.", "The magnetic order is undecided, since the lowest states are too close to rank with confidence.", "The gap depends on the order: in r²SCAN+U and on the same k-points, another state, with opposed spins and no net moment, has a gap that is 0.13 eV wider.", "Occupations of the d shells' natural orbitals, out of 1 for each spin, with U = 1 eV on V and 3 eV on W: V1, majority 0.38, 0.37, 0.35, 0.32, 0.29 and minority 0.37, 0.33, 0.30, 0.28, 0.24; V2, majority 0.95, 0.36, 0.30 × 2, 0.23 and minority 0.31, 0.23 × 2, 0.22, 0.08; V3, majority 0.93, 0.36, 0.31, 0.30, 0.23 and minority 0.32, 0.24, 0.23 × 2, 0.08; V4, majority 0.38, 0.36, 0.33, 0.32, 0.22 and minority 0.38, 0.34, 0.32 × 2, 0.18. Other sites are left out.", "The electrons with a U may settle in several states, and this is the lowest that a search found in this cell.", "The band gap is indirect, from the zone-boundary point k = (0.5, 0, 0) to Γ. Both edges of the gap belong to the majority spin. The least direct gap within one spin lies at the zone-boundary point k = (0.5, 0, 0). Here k is in the reciprocal axes of the conventional cell."]}, "run_times": {"relaxation_and_ground_state": ["The learned potential PET-OMat, first guess at the structure, which DFT may not use (28 atoms): 17 s on 4 vCPUs (AMD EPYC).", "r²SCAN+U single point, 48 runs: from 12 s (28 atoms, 20 k-points, spin-polarised, light settings) to 3.2 min (56 atoms, 72 k-points, spin-polarised) on 16 vCPUs (AMD EPYC), summing to 58 min.", "r²SCAN+U search for the lowest filling of the orbitals, 2 runs (28 atoms, 8 k-points, spin-polarised, light settings): 38 s to 4.3 min each on 4 vCPUs (AMD EPYC).", "r²SCAN+U relaxation, 3 runs (28 atoms): from 42 s (140 k-points, 2 steps) to 11 min (140 k-points, spin-polarised, 13 steps) on 16 vCPUs (AMD EPYC), summing to 13 min.", "r²SCAN+U single point with band energies, 4 runs (28 atoms, spin-polarised): from 25 s (36 k-points, bands at 16 k-points) to 2.6 min (144 k-points, bands at 200 k-points) on 16 vCPUs (AMD EPYC), summing to 5.2 min.", "r²SCAN+U+SOC single point with band energies (28 atoms, 36 k-points, bands at 16 k-points): 5.9 min on 16 vCPUs (AMD EPYC).", "Together these used 22 vCPU-hours."]}}